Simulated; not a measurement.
{"formula": "Ca2Ge7O16", "space_group": "P-4b2", "property": "lattice thermal conductivity", "of": {"temperature_K": 300}, "method": {"name": "the phonons' Boltzmann equation with three-phonon, four-phonon and isotope scattering, and wave-like tunnelling between branches, on forces from r²SCAN", "program": "The DFT code, phono3py 4.13 and FourPhonon 1.3, with our own scripts for the force constants", "known_error": "In our test of r²SCAN near 300 K on 44 crystals that are bonded in three dimensions, it lay typically 13% above single crystals' measured values and 50% above polycrystals', and one in ten was off by a factor of 2."}, "notes": ["The conductivity is a mean over directions, for the perfect lattice as it is at 0 K, whether or not that survives to this temperature.", "The force constants were fitted to the forces in 36 randomly displaced supercells, with Born charges found by perturbation theory with r²SCAN.", "The strongest bonds set the cubic forces' share, which says little of a loosely held atom.", "The carriers' medians are weighted by the heat that each mode carries, and that of the free path needn't be the product of the other two. These medians follow whichever modes still carry the heat, so more scattering can raise them.", "The carriers' speed along a direction is only its part that way, and the figures that name no direction are of the mean.", "Branches are counted from the lowest at each wavevector.", "The phonons' mesh has 81 wavevectors, and a listed mode's share of the heat is that of all its equivalent wavevectors together. The modes nearest Γ also stand for the longer waves that the mesh misses, so their shares, and those of the lowest frequencies, depend on the mesh. The four-phonon rates are sampled at random, so the lifetime and share of a mode that is scattered mostly that way can be far off.", "Tunnelling between branches is in the conductivity, and is left out of the shares of the heat and of the medians.", "The grains' walls are taken to scatter every phonon. The values by axis within one grain have the bulk crystal's tunnelling.", "An element's sites are numbered in the order in which the structure lists them.", "Wavevectors q are in the reciprocal axes of the conventional cell.", "The remaining notes are on the crystal's structure and ground state.", "The gap in r²SCAN is typically 20 to 30% too narrow, by our tests."], "structure": {"cell": {"a": 11.372, "c": 4.651}, "sites": [["Ca", "4g", 0.1648, 0.6648, 0], ["Ge", "2d", 0, 0.5, 0.5], ["Ge", "4g", 0.3664, 0.8664, 0], ["Ge", "8i", 0.0666, 0.1875, 0.4904], ["O", "8i", 0.001, 0.3833, 0.2519], ["O", "8i", 0.0279, 0.2806, 0.7759], ["O", "8i", 0.0678, 0.8598, 0.3387], ["O", "8i", 0.1698, 0.2343, 0.2311]], "relaxed_in": "r²SCAN", "starting_structure": "a measured one from the Crystallography Open Database"}, "values": {"conductivity_W_per_m_K": 2.6, "conductivity_by_axis_W_per_m_K": {"a": 1.8, "b": 1.8, "c": 4.3}, "isotopically_pure_conductivity_W_per_m_K": 2.7, "conductivity_in_100_nm_grains_W_per_m_K": 2.3, "conductivity_by_axis_within_one_100_nm_grain_W_per_m_K": {"a": 1.6, "b": 1.6, "c": 3.7}, "frequency_below_which_heat_is_carried_in_100_nm_grains_cm-1": {"50%": 88, "90%": 281}, "percent_of_heat_by_the_lowest_three_branches_in_100_nm_grains": 34, "lattice_thermal_diffusivity_mm2_per_s": 1.1, "isochoric_heat_capacity_MJ_per_m3_K": 2.44, "heat_carriers": {"median_free_path_nm": 9.5, "median_speed_km_per_s": 2.2, "median_lifetime_ps": 4.5, "percent_of_heat_capacity_that_carries_half_the_heat": 1.6}, "heat_carriers_along_the_best_direction": {"median_speed_km_per_s": 1.9, "median_lifetime_ps": 4.3, "percent_of_heat_capacity_that_carries_half_the_heat": 1.8}, "heat_carriers_along_the_worst_direction": {"median_speed_km_per_s": 1.4, "median_lifetime_ps": 5.3, "percent_of_heat_capacity_that_carries_half_the_heat": 0.51}, "frequency_below_which_heat_is_carried_cm-1": {"50%": 77, "90%": 259}, "percent_of_heat_by_frequency_cm-1": {"0 to 50": 27, "50 to 100": 35, "100 to 150": 16, "150 to 200": 7, "200 to 250": 4, "250 to 300": 3, "300 to 350": 2, "over 350": 5}, "percent_of_heat_by_branch": {"1": 18, "2": 16, "3": 6, "4": 5, "5": 8, "6": 4, "7 to 150": 43}, "modes_that_carry_the_most_heat": [{"branch": 1, "at": "q = (1/3, 0, 0)", "equivalent_wavevectors": 4, "frequency_cm-1": 31, "speed_km_per_s": 2.9, "lifetime_ps": 18, "percent_of_heat": 5.2}, {"branch": 2, "at": "q = (0, 0, 1/9)", "equivalent_wavevectors": 2, "frequency_cm-1": 25, "speed_km_per_s": 3.2, "lifetime_ps": 35, "percent_of_heat": 4.5}, {"branch": 1, "at": "q = (0, 0, 1/9)", "equivalent_wavevectors": 2, "frequency_cm-1": 25, "speed_km_per_s": 3.2, "lifetime_ps": 35, "percent_of_heat": 4.5}, {"branch": 2, "at": "q = (1/3, 0, 0)", "equivalent_wavevectors": 4, "frequency_cm-1": 31, "speed_km_per_s": 2.9, "lifetime_ps": 14, "percent_of_heat": 4.4}, {"branch": 5, "at": "q = (1/3, 0, 1/9)", "equivalent_wavevectors": 8, "frequency_cm-1": 71, "speed_km_per_s": 3.3, "lifetime_ps": 5.3, "percent_of_heat": 3.3}, {"branch": 5, "at": "q = (1/3, 0, 0)", "equivalent_wavevectors": 4, "frequency_cm-1": 60, "speed_km_per_s": 2.6, "lifetime_ps": 11, "percent_of_heat": 2.8}, {"branch": 1, "at": "q = (1/3, 1/3, 1/9)", "equivalent_wavevectors": 8, "frequency_cm-1": 39, "speed_km_per_s": 3.4, "lifetime_ps": 4.4, "percent_of_heat": 2.6}, {"branch": 3, "at": "q = (1/3, 1/3, 1/9)", "equivalent_wavevectors": 8, "frequency_cm-1": 53, "speed_km_per_s": 2.5, "lifetime_ps": 7.5, "percent_of_heat": 2.5}], "heat_capacity_weighted_anharmonic_linewidth_percent_of_frequency": 1.6, "cubic_forces_at_classical_thermal_displacements_percent_of_harmonic": 13, "four_phonon_percent_of_heat_carrying_phonons_scattering": 16, "tunnelling_percent_of_conductivity": 24}, "ground_state": {"method": "r²SCAN", "program": "dft", "energy_above_hull_meV_per_atom": 2, "magnetic_order": "none"}, "notes_on_the_results": {"notes": ["The conductivity would be 18% higher without four-phonon scattering, and 3% lower in the relaxation-time approximation.", "Our own correction for the longest sound waves, which phono3py's mesh samples poorly, gives 11% of the conductivity.", "Tunnelling isn't calculated again for the mean values without four-phonon scattering, with one isotope of each element and in grains, but is held at 0.63 W/(m K).", "By the fitted force constants, the lowest optical mode at Γ is 44 cm⁻¹, moving the atoms mostly perpendicular to c, with 42% of its kinetic energy on Ge (25% on Ge3 and 15% on Ge2), 30% on O (16% on O3) and 28% on Ca; and the lowest mode of the waves that double the cell, at M, is 30 cm⁻¹, with 50% of its kinetic energy on Ge (28% on Ge3 and 14% on Ge2), 29% on O and 21% on Ca. Under 40 cm⁻¹ the fit can be off by tens of cm⁻¹, and can hide a weak instability.", "A separate calculation of its harmonic spectrum, by frozen waves, found no imaginary mode at its own wavevectors."]}, "run_times": {"this_property": ["Drawing of randomly displaced supercells: 5 s on 4 vCPUs (AMD EPYC).", "r²SCAN single point, 40 runs: from 10 s (150 atoms, 1 k-point) to 82 s (250 atoms, 4 k-points) on 16 vCPUs, summing to 21 min.", "r²SCAN DFPT permittivity and Born charges with their ground state (50 atoms, 16 k-points, further k-points of its own for the field's response): 66 s on 16 vCPUs (AMD EPYC).", "phono3py and FourPhonon, phonon Boltzmann transport with three-phonon scattering and randomly sampled four-phonon processes, after a fit of force constants to given forces (50 atoms, 81 three-phonon q-points): 10 min on 16 vCPUs (AMD EPYC).", "Together these used 8.6 vCPU-hours."]}}